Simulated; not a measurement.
{"formula": "C6H4CrErNO6", "space_group": "P2_12_12_1", "property": "band gap under pressure", "method": {"name": "r²SCAN+rVV10, from cells of slightly less and more volume with the shape and atoms relaxed, at 0 K", "program": "our DFT code", "known_error": "In our tests of r²SCAN on nine mostly stiff crystals without moments, the gap's dE/d ln V was on average 1.0 eV from the measured one and its dE/dP 7 meV per GPa, though a soft crystal's error per GPa can be many times that; none of those tests used our PAW files with 4f in the core."}, "notes": ["With 4f held in the core, the band edges are those of the other electrons, and the real crystal may have a 4f level between them.", "The remaining notes are on the crystal's structure and ground state.", "Er is calculated as trivalent, with its 4f electrons held in the core, so their moment and levels are left out. Its PAW file is pslibrary's, regenerated with an added f projector that was set by agreement with VASP.", "The gap in r²SCAN+rVV10 is usually too narrow, but the 4f levels that are left out, above all Pr's and Tb's, can really lie inside a wide gap, and make the real one narrower still."], "values": {"gap_slope_with_pressure_meV_per_GPa": -36.3, "gap_slope_with_log_volume_eV": 1.76, "least_direct_gap_slope_with_log_volume_eV": 1.09, "hydrostatic_bulk_modulus_GPa": 48.6}, "structure": {"cell": {"a": 6.54, "b": 6.908, "c": 18.844}, "sites": [["N", "4a", 0.2334, 0.0408, 0.3941], ["H", "4a", 0.0317, 0.6991, 0.1172], ["H", "4a", 0.0148, 0.1307, 0.9145], ["H", "4a", 0.1213, 0.6859, 0.9885], ["H", "4a", 0.0865, 0.162, 0.0445], ["Er", "4a", 0.1171, 0.8577, 0.7759], ["Cr", "4a", 0.1703, 0.6208, 0.2798], ["C", "4a", 0.0135, 0.1135, 0.4916], ["C", "4a", 0.0629, 0.121, 0.4203], ["C", "4a", 0.1068, 0.0353, 0.6161], ["C", "4a", 0.1433, 0.0161, 0.5379], ["C", "4a", 0.1491, 0.0639, 0.938], ["C", "4a", 0.1895, 0.0827, 0.0101], ["O", "4a", 0.0379, 0.1974, 0.6356], ["O", "4a", 0.0429, 0.1543, 0.2636], ["O", "4a", 0.1282, 0.5579, 0.3592], ["O", "4a", 0.1466, 0.8952, 0.6561], ["O", "4a", 0.1781, 0.5439, 0.7396], ["O", "4a", 0.1838, 0.1841, 0.7759]], "relaxed_in": "r²SCAN+rVV10", "starting_structure": "a measured one from the Crystallography Open Database"}, "ground_state": {"method": "r²SCAN+rVV10", "program": "our DFT code", "energy_above_hull_meV_per_atom": 270, "band_gap_eV": 2.75, "magnetic_order_without_4f_moments": "none"}, "notes_on_the_results": {"notes": ["With 2% less and more volume (steps of 0.02 in ln V), and the shape and atoms relaxed, the pressure changes by +1.01 and −0.93 GPa, which is a bulk modulus of 48.6 GPa. Each 1% of volume changes a by 0.40%, b by 0.41% and c by 0.19%.", "The r²SCAN+rVV10 gap changes by −34 meV when squeezed and by +36 meV when stretched, so dE/d ln V is 1.76 eV and dE/dP is −36.3 meV per GPa.", "The least direct gap changes by −21 meV when squeezed and by +23 meV when stretched, so its dE/d ln V is 1.09 eV and its dE/dP is −22.5 meV per GPa."]}, "run_times": {"this_property": ["Our DFT code, r²SCAN+rVV10 relaxation in a fixed cell, 6 runs (76 atoms, 50 k-points): from 66 s (3 steps) to 6.0 min (9 steps) on 16 vCPUs, summing to 19 min.", "Our DFT code, r²SCAN+rVV10 single point with band energies, 3 runs (76 atoms, 12 k-points): from 68 s (bands at 36 k-points) to 83 s (bands at 34 k-points) on 16 vCPUs (Intel Xeon), summing to 3.8 min.", "Together these used 6.1 vCPU-hours."]}}